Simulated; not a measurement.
{"formula": "YbAl2", "space_group": "Fd-3m", "property": "relaxed structure and ground state", "method": {"name": "optB88-vdW", "program": "VASP 6.6.1", "in_general": "The crystal is relaxed with density functional theory in VASP, a plane-wave PAW code, using optB88-vdW, a nonlocal van der Waals functional, with spin. DFT starts from a learned potential's guess (PET-MAD or PET-OMat) where that lies near the starting structure, and from the starting structure too where the guess goes far. A few collinear magnetic orders are tried wherever a moment survives, and the relaxation keeps the starting symmetry unless such an order lowers it. All this is at 0 K, for perfectly ordered crystals, without zero-point energy, spin–orbit coupling or a Hubbard U. VASP gives the energies, forces and stresses, and our own optimiser moves the atoms and the cell, with the stress corrected for the finite cutoff."}, "notes": ["Yb's 4f electrons are in the valence. Functionals often place such levels poorly, and we haven't tested optB88-vdW on them."], "structure": {"origin_choice": 2, "cell": {"a": 7.854}, "sites": [["Yb", "8a", 0.125, 0.125, 0.125], ["Al", "16d", 0.5, 0.5, 0.5]], "relaxed_in": "optB88-vdW", "starting_structure": "a calculated one from the Materials Project", "before_relaxation": {"space_group": "Fd-3m", "origin_choice": 2, "cell": {"a": 7.973}, "sites": [["Yb", "8a", 0.125, 0.125, 0.125], ["Al", "16d", 0.5, 0.5, 0.5]]}}, "values": {"volume_Å3_per_atom": 20.18, "density_g_per_cm3": 6.23, "formation_energy_eV_per_atom": -0.455, "band_gap_eV": 0.0, "magnetic_order": "none"}, "notes_on_the_results": {"notes": ["Relaxed YbAl₂: space group Fd-3m, 6 atoms in the primitive cell, 20.18 Å³ per atom, 6.23 g/cm³", "Neighbours: Yb has 12 Al at 3.26 Å and 4 Yb at 3.40 Å. Al has 6 Al at 2.78 Å and 6 Yb at 3.26 Å [icosahedron].", "Formation energy: −0.455 eV per atom, from fcc Yb (space group Fm-3m) and fcc Al (space group Fm-3m).", "Magnetism: no moments. No lower state came from starting with parallel spins.", "Band gap (optB88-vdW): none, so it is a metal. The density of states at the Fermi level, averaged over about 0.1 eV, is 0.87 per eV per atom."]}, "run_times": {"this_calculation": ["VASP, optB88-vdW single point, 4 runs (6 atoms): from 37 s (7×7×7 k-mesh) to 4.7 min (4×4×4 k-mesh, spin-polarised, light settings) on 16 vCPUs, summing to 7.0 min.", "The learned potential PET-OMat, finite-difference Hessian to precondition DFT's relaxation (6 atoms): 10 s on 4 vCPUs (AMD EPYC).", "VASP, optB88-vdW relaxation (6 atoms, 6×6×6 k-mesh, 5 steps): 4.5 min on 16 vCPUs (Intel Xeon).", "VASP, optB88-vdW single point with band energies (6 atoms, 7×7×7 k-mesh, bands at 45 k-points): 2.0 min on 16 vCPUs (AMD EPYC).", "Together these used 3.6 vCPU-hours."]}}